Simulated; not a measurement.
{"formula": "Ca3OTe2", "space_group": "C2/c", "property": "effective masses", "method": {"name": "r²SCAN+rVV10 without spin–orbit coupling or phonons, as the bare bands' conductivity masses, averaged over each edge's carriers at 300 K", "program": "The DFT code and BoltzTraP2 26.3.1", "known_error": "In our tests against HSE06 with spin–orbit coupling, r²SCAN's mean masses were 8% off for the electrons of 12 semiconductors and 13% off for the holes of nine, which were mostly too light."}, "notes": ["A carrier's mass is the harmonic mean over directions.", "The distance to the next band is the least at one k-point, among the states within 0.1 eV of the edge.", "Spin–orbit coupling on its heavy atoms can change the masses markedly.", "The remaining notes are on the crystal's structure and ground state.", "The gap in r²SCAN+rVV10 is typically 20 to 30% too narrow, by our tests.", "With spin–orbit coupling a gap in r²SCAN+rVV10 is usually too narrow, so it needn't be nearer the real one than the gap without."], "caution": "The crystal's structure or ground state is in some doubt; see the notes after the results.", "values": {"electron_mass_mₑ": 0.97, "electron_masses_by_direction_mₑ": {"at 23° from the normal to the bc plane": 0.59, "along [10−1]": 0.94, "along b": 3.1}, "electron_density_of_states_mass_mₑ": 1.2, "effective_density_of_conduction_states_at_300_K_per_cm3": 3.3e+19, "conduction_bottom_at": "Γ", "distance_to_the_next_conduction_band_eV": 0.06, "hole_mass_mₑ": 1.2, "hole_masses_by_direction_mₑ": {"along b": 0.86, "at 25° from [101]": 1.4, "at 17° from [10−1]": 1.6}, "hole_density_of_states_mass_mₑ": 2.6, "effective_density_of_valence_states_at_300_K_per_cm3": 1e+20, "valence_top_at": "Γ", "distance_to_the_next_valence_band_eV": 0.0}, "structure": {"cell": {"a": 6.601, "b": 13.283, "c": 14.732, "beta": 93.38}, "sites": [["Ca", "4e", 0, 0.0005, 0.25], ["Ca", "4e", 0, 0.4124, 0.25], ["Ca", "8f", 0.2011, 0.3377, 0.8645], ["Ca", "8f", 0.2412, 0.0932, 0.5425], ["O", "8f", 0.229, 0.4998, 0.8338], ["Te", "8f", 0.2226, 0.2023, 0.3472], ["Te", "8f", 0.2419, 0.1057, 0.9262]], "relaxed_in": "r²SCAN+rVV10", "starting_structure": "a calculated one from the Alexandria database"}, "ground_state": {"method": "r²SCAN+rVV10", "program": "dft", "energy_above_hull_meV_per_atom": 61, "magnetic_order": "none"}, "notes_on_the_results": {"notes": ["The remaining notes are on the crystal's structure and ground state.", "The ground state's band edges weren't searched for again with spin–orbit coupling, so its gap with that may be too wide."]}, "run_times": {"this_property": ["r²SCAN+rVV10 single point with band energies, 6 runs (24 atoms, 16 k-points): from 18 s (bands at 34 k-points) to 79 s (bands at 320 k-points) on 16 vCPUs (AMD EPYC), summing to 5.5 min.", "r²SCAN+rVV10 single point with band energies (24 atoms, 16 k-points, bands at 1 k-point): 21 s on 4 vCPUs (AMD EPYC).", "BoltzTraP2, band interpolation and Boltzmann transport (24 atoms, 9 bands, 591 irreducible k-points): 19 s on 4 vCPUs (AMD EPYC).", "Together these used 90 vCPU-minutes."]}}